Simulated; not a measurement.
{"formula": "Li2SO4·H2O", "space_group": "P2_1", "property": "the gap in a hybrid whose share of exact exchange follows the crystal's screening", "method": {"name": "a dielectric-dependent hybrid, starting from the crystal as relaxed in r²SCAN", "program": "dft", "run_in": "DD-r²SCANH", "in_general": "DD-r²SCANH is r²SCAN with a share 1/ε∞ of exact exchange at every range. Elements beyond Ni bring spin–orbit coupling, except beside some lanthanides. Zero-point motion, narrowing wide gaps by up to 1 eV, is omitted. Allowing for both, over 39 solids (Riemelmoser et al., 2026, Nat. Commun. 17, 8323) its mean error was 0.1 eV for gaps under 4.5 eV and 0.4 above. HSE06 rivals it only below 2 eV. The DFT code gives the permittivity and the levels, and our own scripts find the band edges among them.", "caveats": ["This hybrid has no fitted number, but its authors chose r²SCAN as its base by agreement with measured band gaps, and this crystal may have been among those compared."]}, "notes": ["The DFT code calculated the crystal as relaxed in r²SCAN, with no atom moved, in the dielectric-dependent hybrid DD-r²SCANH, which here is r²SCAN with 45.6% exact exchange at every range."], "values": {"band_gap_by_DD-r²SCANH_in_eV": 10.74, "excess_of_the_least_direct_gap_over_the_band_gap_by_DD-r²SCANH_in_eV": 0, "electronic_permittivity_by_r²SCAN": 2.19}, "structure": {"cell": {"a": 5.457, "b": 4.82, "c": 8.134, "beta": 107.05}, "sites": [["Li", "2a", 0.0593, 0, 0.3953], ["Li", "2a", 0.1959, 0.5099, 0.0068], ["H", "2a", 0.4719, 0.8927, 0.3149], ["H", "2a", 0.4931, 0.6348, 0.5485], ["S", "2a", 0.209, 0.0122, 0.7919], ["O", "2a", 0.0645, 0.124, 0.621], ["O", "2a", 0.1028, 0.1331, 0.9244], ["O", "2a", 0.1764, 0.7065, 0.79], ["O", "2a", 0.4138, 0.9645, 0.4088], ["O", "2a", 0.4811, 0.0869, 0.8287]], "relaxed_in": "r²SCAN", "starting_structure": "a measured one from the Crystallography Open Database"}, "notes_on_the_results": {"notes": ["That share is the inverse of the electronic permittivity, which by perturbation theory in r²SCAN is 2.19, the mean of the principal values 2.15, 2.20 and 2.24.", "Band gap in DD-r²SCANH, without spin–orbit coupling: 10.74 eV, direct, at Γ.", "DD-r²SCANH tends to overestimate gaps over 10 eV. In four solids to which it gives 13 to 23 eV, it lies 0.2 to 1.7 eV above the measured gaps, or 0.2 to 1.5 with zero-point motion allowed for (Riemelmoser et al., 2026, Nat. Commun. 17, 8323)."]}, "run_times": {"this_calculation": ["r²SCAN DFPT permittivity and Born charges with their ground state (20 atoms, 48 k-points): 28 s on 16 vCPUs (AMD EPYC).", "r²SCAN-based global hybrid single point with band energies (20 atoms, 24 k-points, bands at 4 k-points): 25 s on 16 vCPUs (AMD EPYC).", "Together these used 14 vCPU-minutes."]}}